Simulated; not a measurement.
{"formula": "Co2ZrSn", "space_group": "P6_3/mmc", "property": "relaxed structure and formation energy", "method": {"name": "r²SCAN", "program": "dft", "known_error": "On magnetic metals in our tests, it missed measured formation enthalpies by 0.08 eV per atom and volumes by 2% on average. Its competing phases and elements may have used any of our builds. Put on one zero, their energies agreed within 0.13 meV per atom in nine of ten, but about one magnetic run in fifty ended in another state."}, "notes": ["A learned potential took the relaxation's first steps, and DFT finished it. No distortion of lower symmetry was looked for, except any that an order of spins or orbitals brings, so the crystal may be unstable against one.", "The values with spin–orbit coupling rest on a further run, with no atom moved and the spins started along c. All the others leave it out.", "The hull is built from a list of measured and predicted phases of these elements, in the same method. Most of those were relaxed by a learned potential and then loosely by DFT, which in a few left the potential's cell as it was.", "In our tests the cohesive energies of 22 transition metals missed by 0.4 eV per atom on average, and a compound carries its elements' errors in proportion.", "The states at the Fermi level are averaged over about 0.1 eV.", "r²SCAN puts the magnetic metals Cr, Fe and Co too low in energy beside many of their compounds, so one that has been made can seem unstable, most of all where that element is among its competing phases. In our tests, the formation energies of CoSb, Co₂P, Zr₂Co, HfCo₂, FeGe, FeSi and Cr₃Si lay about 0.1 to 0.2 eV per atom above measured ones, but those of Pt's alloys with Cr or Fe (CrPt₃, FePt, FePt₃ and Fe₃Pt) lay about as far below. r²SCAN puts grey tin, the reference for Sn, about 0.1 eV per atom too far below white tin, the metal (against the real difference in Mehl et al., arXiv:2010.07168). So a metal's formation energy can be about 0.1 eV too high for each Sn atom, as our fit to measured intermetallics also finds, with a wide scatter. That changes its energy above the hull only where elemental Sn is a competing phase.", "r²SCAN can give a metal moments that are too large, or that the real one lacks, and can choose the wrong order."], "caution": "Some of these results are doubtful; see the notes after them.", "structure": {"cell": {"a": 4.297, "c": 8.122}, "sites": [["Co", "4f", "1/3", "2/3", 0.6042], ["Zr", "2c", "1/3", "2/3", 0.25], ["Sn", "2a", 0, 0, 0]], "relaxed_in": "r²SCAN", "before_relaxation": {"source": "a calculated one from the Open Quantum Materials Database", "space_group": "P6_3/mmc", "cell": {"a": 4.253, "c": 8.147}, "sites": [["Co", "4f", "1/3", "2/3", 0.5992], ["Zr", "2c", "1/3", "2/3", 0.25], ["Sn", "2a", 0, 0, 0]]}}, "values": {"formation_energy_eV_per_atom": -0.311, "energy_above_hull_meV_per_atom": 85, "cohesive_energy_eV_per_atom": 4.91, "band_gap_eV": 0.0, "states_at_fermi_level_per_eV_per_atom": 0.48, "unenhanced_sommerfeld_coefficient_mJ_per_K2_per_mol_of_atoms": 1.13, "density_g_per_cm3": 8.38, "volume_Å3_per_atom": 16.23, "magnetic_order": "antiferromagnetic", "kind_of_order_is_decided_in_this_method": true, "net_moment_μB_per_formula_unit": 0.0, "formation_energy_with_spin_orbit_eV_per_atom": -0.311, "band_gap_with_spin_orbit_eV": 0.0, "states_at_fermi_level_with_spin_orbit_per_eV_per_atom": 0.48, "dimensions_of_bonding": 3, "is_polar": false, "nearest_neighbours_Å": {"Co–Co": 2.37, "Co–Sn": 2.62, "Co–Zr": 2.75}, "neighbours": {"Co": "4 Co (1 at 2.37 and 3 at 3.00 Å), 3 Sn at 2.62 Å and 4 Zr (3 at 2.75 and 1 at 2.88 Å)", "Zr": "8 Co (6 at 2.75 and 2 at 2.88 Å) and 6 Sn at 3.21 Å", "Sn": "6 Co at 2.62 Å and 6 Zr at 3.21 Å"}, "lowest_mixture_of_other_formulas": [{"formula": "Zr2Co3Sn2", "space_group": "R3m", "share_of_atoms": 0.875, "formation_energy_eV_per_atom": -0.408, "structure_is_by_analogy": true}, {"formula": "Co", "share_of_atoms": 0.125}], "energy_above_that_mixture_meV_per_atom": 46}, "measured": ["Measured on Co2ZrSn (AlCu2Mn type, Fm-3m): density 8.99 g/cm³ (X-ray density).", "Measured on ZrCo2Sn (Fm-3m): saturation moment per atom 0.45 μB (polycrystal, SQUID magnetometry).", "Measured on Co2ZrSn (Heusler, Fm-3m): saturation moment per atom 0.453 μB.", "Measured on ZrCo2Sn (Fm-3m): saturation moment per atom 0.41 μB.", "Measured on ZrCo2Sn (Fm-3m): volume 15.13 Å³/atom (diffraction)."], "notes_on_the_results": {"notes": ["The formation energy is relative to ferromagnetic fcc Co (lower in r²SCAN than its usual form), ω-Zr (lower in r²SCAN than its usual form) and grey Sn.", "The crystal lies 85 meV per atom above another structure of this formula, a measured one (COD 1524615) in space group Fm-3m. That structure has a formation energy of −0.396 eV per atom and 15.3 Å³ per atom, and is listed with 4 atoms in its primitive cell. On its own mesh of k-points, that structure's gap is zero in r²SCAN.", "In its magnetic order, a distortion strains the crystal by up to 0.2%, which is averaged out in the structure that is given."]}, "run_times": {"relaxation_and_ground_state": ["The learned potential PET-OMat, first guess at the structure, which DFT may not use (8 atoms): 12 s on 4 vCPUs (AMD EPYC).", "r²SCAN single point, 8 runs (8 atoms): from 8 s (320 k-points, light settings) to 37 s (864 k-points, spin-polarised) on 4 vCPUs (Intel Xeon), summing to 2.9 min.", "r²SCAN single point, 7 runs (16 atoms, spin-polarised): from 16 s (160 k-points, light settings) to 87 s (432 k-points) on 16 vCPUs (Intel Xeon), summing to 4.1 min.", "r²SCAN relaxation, 4 runs (spin-polarised): from 15 s (8 atoms, 405 k-points, 6 steps) to 41 s (16 atoms, 160 k-points, 6 steps) on 16 vCPUs (Intel Xeon), summing to 2.0 min.", "r²SCAN single point with band energies (16 atoms, 432 k-points, bands at 170 k-points, spin-polarised): 70 s on 16 vCPUs (Intel Xeon).", "r²SCAN single point with density of states (16 atoms, 72 k-points, 576-point k-mesh for the density of states, spin-polarised): 43 s on 16 vCPUs (Intel Xeon).", "r²SCAN+SOC single point with density of states (16 atoms, 72 k-points, 576-point k-mesh for the density of states): 3.0 min on 16 vCPUs (Intel Xeon).", "Together these used 3.2 vCPU-hours."]}}